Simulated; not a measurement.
{"formula": "InP", "space_group": "F-43m", "property": "point defect", "of": {"defect": "W on In's site"}, "method": {"name": "DD-RSH-CAM supercell at one k-point, with the atoms relaxed from where r²SCAN+rVV10 left them after a search in PBEsol, and corrected for its size, with r²SCAN+rVV10's changes of energy in a larger supercell of 128 atoms", "program": "VASP 6.6.1, with our DFT code for the band gap and the permittivities, and pydefect 0.10.1 for the correction", "known_error": "Only four levels of V to Ni in semiconductors were checked, which were 0.5 eV from measured ones on average and up to 1.2; those tests had no larger supercell, no relaxation in the hybrid and no 4d or 5d guest. This method failed a later check on impurities of many sorts, though it would have passed without the cases in Ge. It missed 6 of 24 measured levels, and we allowed at most a fifth. With each missed one put at a band edge, it was off by 19% of the gap on average, and a guess of mid-gap by 28%. That leaves out 82 more, which it hadn't settled or hadn't been run for. Of the 17 in hosts other than Ge it missed 3, and was off by 14%, against that guess's 25%."}, "notes": ["Charges from +3 to −3 were calculated, in a supercell of 54 atoms whose images lie 12.5 Å apart. There, at one mean-value k-point, away from Γ, VASP relaxed 29 defect structures with PBEsol, and then, with r²SCAN+rVV10, the best at each charge that the defect held. A relaxation stops, often at its first step in the second functional, once it is predicted to gain under 4 meV more in the first or 8 meV in the second, and that gain is counted. One that runs out of steps may have up to 50 meV left. The size correction (after Kumagai and Oba) uses a static permittivity of 12.5.", "Where W has a partly filled d or f shell, its levels are less sure, since its starting structures and spins come from semilocal functionals, and a hybrid too can misplace such a shell.", "Each charge's spin was chosen at a k-point that splits degenerate levels, and in PBEsol unless another came close there, so a higher one may be the true one. Only the nearest neighbours are listed, so longer bonds may be left out.", "Spin–orbit coupling is left out, though it is strong in the 5d shell of W, so any level or spin that involves that shell is less sure."], "caution": "Some of these results are doubtful; see the notes after them.", "structure": {"cell": {"a": 5.886}, "sites": [["In", "4a", 0, 0, 0], ["P", "4c", 0.25, 0.25, 0.25]], "relaxed_in": "r²SCAN+rVV10", "starting_structure": "a measured one from the Crystallography Open Database"}, "values": {"host_band_gap_eV": 1.46, "stable_charges": [1, 0], "transition_levels": [{"charges": "+1/0", "above_valence_band_eV": 1.26, "below_conduction_band_eV": 0.2}], "capture_of_a_carrier": {"charge_before": 0, "captures": "hole", "zero_phonon_line_eV": 1.26, "relaxation_energy_eV": 0.13, "mean_phonon_energy_meV": 23, "huang_rhys_factor": 5.6, "classical_barrier_to_nonradiative_capture_eV": 2.49, "emission_peak_if_radiative_eV": 1.13, "emission_width_at_300_K_eV": 0.2}}, "ground_state": {"method": "r²SCAN+rVV10", "program": "our DFT code", "energy_above_hull_meV_per_atom": 0, "magnetic_order": "none"}, "notes_on_the_results": {"notes": ["VASP then relaxed the perfect cell and seven of the defect's structures in DD-RSH-CAM, on the same lattice but without dispersion forces. The perfect cell's atoms hardly moved. The valence-band top is the perfect cell's highest level, moved by r²SCAN's step from its k-point to the true top, and the gap of 1.5 eV is DD-RSH-CAM's by our DFT code. DD-RSH-CAM's share of exact exchange falls from 100% at short range to 10% at long range, which is the inverse of the crystal's electronic permittivity, and is half way between at 0.4 Å.", "With r²SCAN+rVV10, VASP also relaxed the states that are stable or nearly so in a larger supercell, of 128 atoms whose images lie 16.6 Å apart, and corrected them likewise. That changed their energies by −0.10 eV at +3, −0.04 eV at +2, −0.02 eV at +1, +0.01 eV at 0 and +0.01 eV at −1. DD-RSH-CAM wasn't run in that cell, and its energies at those charges are given the same changes.", "As the Fermi level rises through the gap, the defect's charge goes from +1 to 0. (+1/0) lies 1.26 eV above the valence-band top and 0.20 eV below the conduction-band bottom. No negative state was found to be stable in the gap (though the crossing (0/−1) lies only 0.17 eV inside the conduction band).", "Counting from the valence-band top, the study from r²SCAN+rVV10's energies, in HSE06's gap of 1.4 eV, has (+2/+1) at 0.02 eV; (+1/0) at 1.14 eV. That puts (+2/+1) 1.39 eV and (+1/0) 0.28 eV below HSE06's conduction-band bottom.", "At a charge of +1, with two unpaired electrons and 79% of the atoms' spin on one W, it has 4 P at 2.37 Å, where In had 4 P at 2.55 Å. At a charge of 0, with one unpaired electron and 79% of the atoms' spin on one W, it has 4 P at 2.36 Å, where In had 4 P at 2.55 Å.", "The defect's own relaxation in DD-RSH-CAM gained 0.02 eV at +3, 0.01 eV at +2, 0.00 eV at +1, 0.01 eV at 0, 0.01 eV at −1, 0.01 eV at −2 and 0.01 eV at −3.", "At a charge of 0 the defect can capture a hole from the valence-band top, which frees 1.26 eV. The atoms then move, by 1.5 amu^½ Å in mass-weighted distance, and give 0.13 eV to phonons, so the emission peaks at 1.13 eV. Of that relaxation, 0.04 eV is the correction for the cell's size, mostly for the ions' polarisation beyond it. The motion and its forces are only those within the cell. By the forces that set off that motion, the phonons' mean energy is 23 meV, and so the Huang–Rhys factor is 5.6. That makes the band 0.13 eV wide at half its height in the cold, and 0.20 eV at 300 K. The two states' parabolas cross 2.5 eV up, which is the classical barrier to capture without light. Any error in DD-RSH-CAM's gap passes into these energies. Stiff modes rule the phonons' mean energy, so the Huang–Rhys factor is a lower bound. This isn't the light of a transition within W's own d or f shells, which wasn't calculated. This hybrid's light wasn't checked against measurement.", "In r²SCAN another spin lay about as low at a charge of 0. The hybrid may not have been run with that spin, so such a charge may be more stable than it seems here.", "The functionals r²SCAN+rVV10, HSE06 and DD-RSH-CAM agree that this defect can turn positive (a donor level), but not on its charges: in r²SCAN+rVV10 it is stable at a charge of +2, +1 and 0; in HSE06 and DD-RSH-CAM at +1 and 0. A level counts here however deep it is, and needn't dope the crystal. The one level that can be compared is (+1/0): r²SCAN+rVV10, HSE06 and DD-RSH-CAM put it 80%, 83% and 86% of the way up their gaps, and differ by 6% of the gap. These results aren't independent: each hybrid starts from r²SCAN+rVV10's structures and spins and tries no other charge, and r²SCAN+rVV10 takes HSE06's band edges.", "Across a series of dopants on In's site in this crystal, r²SCAN+rVV10, HSE06 and DD-RSH-CAM mostly agree on the trend of the levels that all three give as values. Among 12 dopants, 31 pairs of those levels have the same charges and lie at least 5% of the gap apart in some functional, and all three put 28 of these pairs in the same order. That leaves out any level that one of them doesn't settle, on which they may agree less. On whether a dopant can turn positive, negative, both or neither anywhere in the gap, they agree for 19 of the 21 whose stable charges all three give.", "The remaining notes are on the crystal's structure and ground state.", "At its size, the gap in r²SCAN+rVV10 is typically 20 to 40% too narrow, by our tests, and can be under half the real one."]}, "run_times": {"this_property": ["Our DFT code, r²SCAN DFPT permittivity and Born charges with their ground state (2 atoms, 432 k-points, 2,000-point k-mesh for the density and further k-points of its own for the field's response): 9 s on 4 vCPUs (Intel Xeon).", "Our DFT code, RPA@r²SCAN dielectric matrix at one q-point with its ground state (2 atoms, 2×2×2 k-mesh, 458 empty bands, 150 eV screening cutoff): 2 s on 4 vCPUs (AMD EPYC).", "Our DFT code, DD-RSH-CAM single point (2 atoms, 7×7×7 k-mesh): 8 s on 16 vCPUs (AMD EPYC).", "Our DFT code, DD-RSH-CAM's screened stand-in single point with band energies (2 atoms, 7×7×7 k-mesh, bands at 2 k-points): 17 s on 16 vCPUs (AMD EPYC).", "Our DFT code, r²SCAN single point, 2 runs (2 atoms): 2 s (6×6×6 k-mesh) and 3 s (9×9×9 k-mesh) on 4 vCPUs (Intel Xeon).", "Our DFT code, r²SCAN single point with band energies, 3 runs (2 atoms): from 4 s (7×7×7 k-mesh, bands at 4 k-points) to 7 s (6×6×6 k-mesh, bands at 45 k-points) on 4 vCPUs, summing to 17 s.", "Our DFT code, HSE06 single point with band energies (2 atoms, 7×7×7 k-mesh, bands at 2 k-points): 11 s on 16 vCPUs (AMD EPYC).", "Our DFT code, r²SCAN DFPT Γ-point phonons, permittivity and Born charges with their ground state (2 atoms, 432 k-points, 2,000-point k-mesh for the density and further k-points of its own for the field's response): 14 s on 4 vCPUs (AMD EPYC).", "pydefect, finite-size charge corrections, 46 runs: 1 to 3 s each on 4 vCPUs (AMD EPYC), summing to 1.8 min.", "Its runs, timed or not, include those on the perfect crystal, and the semilocal search for the defect's structures."]}}